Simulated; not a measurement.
{"formula": "PdGa2I4Br2Cl2", "space_group": "C2/m", "property": "Bader charges", "method": {"name": "r²SCAN+rVV10, with Bader's analysis of the density", "program": "our DFT code", "known_error": "In our tests on over 100 crystals, our DFT code's and VASP's mean charges of an element differed by 0.01 e in the median, and by about 0.3 e at most, in perchlorates, where our DFT code's match a calculation with all the electrons."}, "notes": ["A Bader charge is not an oxidation state: in a salt it's usually smaller, and in an alloy it also counts how the atoms share the space.", "Our own script averages the atoms' charges, and gives any maximum of the density on a bond between two like atoms of a non-metal or metalloid to those atoms.", "The values leave out spin–orbit coupling."], "caution": "The crystal's structure or ground state is in some doubt; see the notes after the results.", "structure": {"cell": {"a": 12.966, "b": 7.868, "c": 7.258, "beta": 91.3}, "sites": [["Pd", "2a", 0, 0, 0], ["Ga", "4i", 0.2112, 0, 0.3451], ["I", "8j", 0.1143, 0.2369, 0.1586], ["Br", "4i", 0.1623, 0, 0.6487], ["Cl", "4i", 0.3754, 0, 0.3151]], "relaxed_in": "r²SCAN+rVV10", "starting_structure": "a calculated one from the Open Quantum Materials Database"}, "values": {"mean_charges_e": {"Pd": 0.22, "Ga": 1.31, "I": -0.16, "Br": -0.51, "Cl": -0.59}, "mean_basin_volumes_Å3": {"Pd": 19.9, "Ga": 13.4, "I": 43.0, "Br": 38.8, "Cl": 35.5}}, "ground_state": {"method": "r²SCAN+rVV10", "program": "our DFT code", "energy_above_hull_meV_per_atom": 7, "magnetic_order": "none"}, "notes_on_the_results": {"notes": ["The remaining notes are on the crystal's structure and ground state.", "In our tests on crystals of molecules, so narrow a gap in r²SCAN+rVV10 was typically 25 to 40% narrower than HSE06's."]}, "run_times": {"this_property": ["Our DFT code, r²SCAN+rVV10 single point with Bader charges (11 atoms, 5×5×5 k-mesh): 23 s on 16 vCPUs (Intel Xeon)."]}}